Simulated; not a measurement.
{"formula": "Mg2Pd6H", "space_group": "Fm-3m", "property": "orbital make-up of the electronic states", "method": {"name": "r²SCAN, with Löwdin's projections of the states", "program": "our DFT code", "known_error": "In our tests on 61 crystals, our DFT code and VASP agreed within 0.05 eV on a centre and 1 point on a share nine times in ten, but another choice of orbitals often changes a share by 10 to 60% of itself, and typically moves a centre by 0.1 eV, or by 0.3 for an early metal's d and 0.7 for a metal's p."}, "notes": ["Our DFT code projects the states on free atoms' orbitals, made orthogonal by Löwdin's method, and our own script averages over energy, so counts and shares are approximate.", "A shell's centre is the mean energy of the middle 80% of its filled states, over all its element's atoms, and its marks are the means around their 10% and 90% points. Its count includes its share of the bonds, so a formally empty shell has one too.", "Energies are from the Fermi level, and states are counted down to −12 eV. A shell may have gaps between its marks, so its centre is a mean and needn't be a level. Weight in a distant band can pull a mark far out, and the centre too.", "Densities of states are of both spins, and are converged to about 5%, except beside narrow peaks and in dips. Those at the Fermi level are averaged over about 0.1 eV, so beside a steep edge they take in its tail.", "The rest of the states lies in shells that aren't named, such as most elements' outer s, or in no orbital, as between the atoms. Most metals' empty p shells aren't projected on, so their neighbours' counts and shares take in part of that weight."], "structure": {"cell": {"a": 7.919}, "sites": [["Mg", "8c", 0.25, 0.25, 0.25], ["Pd", "24e", 0.2519, 0, 0], ["H", "4a", 0, 0, 0]], "relaxed_in": "r²SCAN", "starting_structure": "a calculated one from the Alexandria database"}, "values": {"filled_shells": {"Pd 4d": {"electrons_per_atom": 9.5, "centre_eV": -2.58, "lower_mark_eV": -4.3, "upper_mark_eV": -0.8}, "H 1s": {"electrons_per_atom": 1.1, "centre_eV": -7.11, "lower_mark_eV": -8.2, "upper_mark_eV": -1.7}}, "states_at_the_fermi_level_per_eV_per_atom": 0.71, "mean_states_per_eV_per_atom_in_ranges_from_the_fermi_level": {"−1.5 to 0 eV": 1.14, "−0.3 to 0 eV": 0.91, "0 to 0.3 eV": 0.56, "0 to 1.5 eV": 0.22}, "shares_at_the_fermi_level_percent": {"Pd 4d": 76, "H 1s": 1, "the rest": 23}, "states_at_the_fermi_level_per_eV_per_atom_of_its_element": {"Pd 4d": 0.81, "H 1s": 0.065}}, "ground_state": {"method": "r²SCAN", "program": "our DFT code", "energy_above_hull_meV_per_atom": 5, "magnetic_order": "none"}, "notes_on_the_results": {"notes": ["Within 1.5 eV of the Fermi level the density of states, per eV and atom and averaged over about 0.1 eV, is highest (2.18) at −1.45 eV. Within 1.5 eV of the Fermi level it is lowest (0.11) at +1.25 eV."]}, "run_times": {"this_property": ["Our DFT code, r²SCAN single point with density of states (9 atoms, 8×8×8 k-mesh, 14×14×14 k-mesh for the density of states): 20 s on 4 vCPUs (Intel Xeon)."]}}